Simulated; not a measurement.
{"formula": "C21H14N4", "space_group": "P-1", "property": "effective masses", "method": {"name": "r²SCAN+rVV10 without spin–orbit coupling or phonons, as the bare bands' conductivity masses, averaged over each edge's carriers at 300 K", "program": "The DFT code and BoltzTraP2 26.3.1"}, "notes": ["A carrier's mass is the harmonic mean over directions.", "The distance to the next band is the least at one k-point, among the states within 0.1 eV of the edge.", "A density-of-states mass gives the effective density of states at 300 K, and can lie under the conductivity mass where a band isn't parabolic.", "Values are capped at 50 mₑ. A heavier mass is only rough, and the interpolation's noise can make it far too light.", "Coordinates of k are in the reciprocal axes of the conventional cell.", "The remaining notes are on the crystal's structure and ground state.", "In a crystal of molecules, the gap in r²SCAN+rVV10 was typically 35 to 45% narrower than by G₀W₀ in our tests."], "values": {"electron_mass_mₑ": 8.1, "electron_masses_by_direction_mₑ": {"at 10° from [01−1]": 6.2, "at 14° from [1−1−1]": 7.9, "at 23° from [110]": 12}, "electron_density_of_states_mass_mₑ": 5.2, "effective_density_of_conduction_states_at_300_K_per_cm3": 3e+20, "conduction_bottom_at": "zone-boundary point k = (0.5, −0.5, 0)", "distance_to_the_next_conduction_band_eV": 0.01, "hole_mass_mₑ": 8.2, "hole_masses_by_direction_mₑ": {"at 8° from a": 3.9, "at 15° from the normal to the ac plane": 10, "at 8° from the normal to the ab plane": "over 50"}, "hole_density_of_states_mass_mₑ": 5.8, "effective_density_of_valence_states_at_300_K_per_cm3": 3.5e+20, "valence_top_at": "zone-boundary point k = (0.5, 0, −0.5)", "distance_to_the_next_valence_band_eV": 0.05}, "structure": {"cell": {"a": 7.531, "b": 9.318, "c": 12.299, "alpha": 92.13, "beta": 99.44, "gamma": 102.5}, "sites": [["C", "2i", 0.0087, 0.0007, 0.2337], ["C", "2i", 0.0599, 0.3455, 0.3161], ["C", "2i", 0.0567, 0.5619, 0.7384], ["C", "2i", 0.0977, 0.4491, 0.6754], ["C", "2i", 0.141, 0.5896, 0.8497], ["C", "2i", 0.143, 0.936, 0.4051], ["C", "2i", 0.1898, 0.2904, 0.2772], ["C", "2i", 0.1857, 0.0144, 0.3081], ["C", "2i", 0.2156, 0.364, 0.7226], ["C", "2i", 0.2167, 0.8097, 0.1742], ["C", "2i", 0.2446, 0.2122, 0.086], ["C", "2i", 0.2611, 0.5059, 0.8965], ["C", "2i", 0.2627, 0.3345, 0.1735], ["C", "2i", 0.2794, 0.1857, 0.3478], ["C", "2i", 0.2982, 0.3924, 0.8334], ["C", "2i", 0.3188, 0.9352, 0.251], ["C", "2i", 0.3221, 0.096, 0.0909], ["C", "2i", 0.4429, 0.0497, 0.1871], ["C", "2i", 0.4413, 0.8794, 0.336], ["C", "2i", 0.4416, 0.8352, 0.7263], ["C", "2i", 0.4838, 0.2192, 0.3519], ["H", "2i", 0.0337, 0.3165, 0.3978], ["H", "2i", 0.0342, 0.427, 0.5889], ["H", "2i", 0.1158, 0.6791, 0.8993], ["H", "2i", 0.1568, 0.2205, 0.0081], ["H", "2i", 0.1949, 0.4182, 0.1378], ["H", "2i", 0.2442, 0.2764, 0.6728], ["H", "2i", 0.25, 0.1994, 0.4308], ["H", "2i", 0.29, 0.0204, 0.0174], ["H", "2i", 0.3254, 0.5298, 0.9828], ["H", "2i", 0.2946, 0.8065, 0.726], ["H", "2i", 0.3908, 0.3261, 0.8703], ["H", "2i", 0.4097, 0.3872, 0.1984], ["H", "2i", 0.4331, 0.7026, 0.5821], ["H", "2i", 0.4663, 1.0114, 0.8455], ["N", "2i", 0.1111, 0.8749, 0.4819], ["N", "2i", 0.135, 0.0131, 0.8204], ["N", "2i", 0.1497, 0.7138, 0.1082], ["N", "2i", 0.4605, 0.1667, 0.5998]], "relaxed_in": "r²SCAN+rVV10", "starting_structure": "a measured one from the Crystallography Open Database"}, "ground_state": {"method": "r²SCAN+rVV10", "program": "dft", "energy_above_hull_meV_per_atom": 359, "magnetic_order": "none"}, "notes_on_the_results": {"notes": ["Holes, whose edge lies at the zone-boundary point k = (0.5, 0, −0.5): 3.92 mₑ at 8° from a, 10.4 at 15° from the normal to the ac plane and 78 at 8° from the normal to the ab plane, with a harmonic mean of 8.24. Their density-of-states mass, with all bands and valleys, is 5.77 mₑ. At the edge's own wavevector, the next band lies 0.08 eV lower. Among the states within 0.1 eV of the edge, that vertical distance falls to about 0.05 eV.", "The remaining notes are on the crystal's structure and ground state.", "Its volume ends 5% smaller than in the measured structure from which it began. The calculation leaves out thermal and zero-point expansion."], "on_the_method": {"known_error": "We have no test on crystals of molecules or on bands as narrow as its electrons' and holes', whose masses depend strongly on the functional, and whose real carriers often hop as small polarons."}}, "run_times": {"this_property": ["r²SCAN+rVV10 single point with band energies, 4 runs (78 atoms, 12 k-points): from 23 s (bands at 38 k-points) to 2.1 min (bands at 320 k-points) on 16 vCPUs (Intel Xeon), summing to 6.6 min.", "BoltzTraP2, band interpolation and Boltzmann transport (78 atoms, 9 bands, 266 irreducible k-points): 3 s on 4 vCPUs (AMD EPYC).", "Together these used 1.8 vCPU-hours."]}}